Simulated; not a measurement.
{"formula": "GeTe", "space_group": "R3m", "property": "point defect", "of": {"defect": "Ge on Te's site"}, "method": {"name": "r²SCAN+rVV10 supercell at one k-point, searched from several starting structures in PBEsol, corrected for its size, and set against HSE06's band edges, with the energies of the states that are stable or nearly so from a larger supercell of 100 atoms", "program": "VASP 6.6.1, with our DFT code for the band edges and the permittivity, and pydefect 0.10.1 for the correction", "known_error": "This sort of defect wasn't checked systematically, but donors' levels deeper than 0.1 eV were 0.4 eV from measured ones on average, and anion vacancies' 0.6 eV; formation energies were 0.5 eV off for Schottky and Frenkel pairs, nearly all in halides, and a like calculation of neutral oxygen vacancies was 0.8 eV off; those tests had no larger supercell."}, "notes": ["Charges from 0 to −2 were calculated, in a supercell of 50 atoms whose images lie 10.8 Å apart. There, at one mean-value k-point, away from Γ, VASP relaxed 14 defect structures with PBEsol, and then, with r²SCAN+rVV10, the best at each charge that the defect held. A relaxation stops, often at its first step in the second functional, once it is predicted to gain under 4 meV more in the first or 8 meV in the second, and that gain is counted. One that runs out of steps may have up to 50 meV left. The size correction (after Kumagai and Oba) uses a static permittivity of 39 to 104 by axis.", "Only the nearest neighbours are listed, so longer bonds may be left out.", "The remaining notes are on the crystal's structure and ground state.", "A real form can lie above another if it is made at high pressure or temperature. DFT can also misrank two forms, as r²SCAN puts rutile above anatase, and hcp Co above bcc.", "Without spin–orbit coupling, a narrow gap in r²SCAN+rVV10 of a compound of Sb, Te, Hg or Tl can be too wide as well as too narrow."], "caution": "The crystal's structure or ground state is in some doubt; see the notes after the results.", "structure": {"cell": {"a": 4.172, "c": 10.81}, "sites": [["Ge", "3a", 0, 0, 0], ["Te", "3a", 0, 0, 0.4677]], "relaxed_in": "r²SCAN+rVV10", "starting_structure": "a calculated one from the Materials Project"}, "values": {"host_band_gap_eV": 0.73, "stable_charges": [0, -1, -2], "further_charges_may_be_stable": true, "transition_levels": [{"charges": "0/-1", "above_valence_band_eV": 0.0, "below_conduction_band_eV": 0.72, "kind": "shallow acceptor"}, {"charges": "-1/-2", "above_valence_band_eV": 0.0, "below_conduction_band_eV": 0.72, "kind": "shallow acceptor"}], "formation_energy_with_fermi_level_at_valence_band_top_eV": {"0": 1.39, "-1": 1.39, "-2": 1.39}, "formation_energy_with_fermi_level_in_mid_gap_eV": 0.66, "growth_for_these_energies": {"favours_the_defect": "most", "chemical_potentials_from_elements_at_0_K_eV": {"Ge": 0.0, "Te": -0.09}, "in_equilibrium_with": ["elemental Ge"]}, "opposite_growth": {"chemical_potentials_from_elements_at_0_K_eV": {"Ge": -0.09, "Te": 0.0}, "in_equilibrium_with": ["elemental Te"], "adds_to_formation_energy_eV": 0.18}}, "ground_state": {"method": "r²SCAN+rVV10", "program": "our DFT code", "energy_above_hull_meV_per_atom": 24, "magnetic_order": "none"}, "notes_on_the_results": {"notes": ["Aligned by the mean electrostatic potential, HSE06's valence-band top lies 0.09 eV below r²SCAN+rVV10's, and its conduction-band bottom 0.12 eV above r²SCAN+rVV10's, whose gap is 0.52 eV with the supercell's settings. These values leave out spin–orbit coupling, which narrows the ground state's gap by 0.08 eV. Unless it is said below, a deep level stays put while those edges move, so its depth changes by that edge's shift.", "With r²SCAN+rVV10, VASP also relaxed the states that are stable or nearly so in a larger supercell, of 100 atoms whose images lie 14.0 Å apart, and corrected them likewise. That changed their energies by 0.00 eV at −1 and +0.06 eV at −2. The results include those changes, while the structures and any other state's energy are the first cell's. Counting from the valence-band top, the first cell alone gave (0/−1) shallow, under 0.01 eV from the valence-band top by a hydrogen-like model; (−1/−2) shallow, under 0.01 eV from the valence-band top by a hydrogen-like model.", "The level (0/−1) is shallow: no deeper state of its hole was found by a search that began in PBEsol, and a hydrogen-like model with a calculated band mass of 0.18 free-electron masses binds it by under 0.01 eV. The level (−1/−2) is shallow: no deeper state of its hole was found by a search that began in PBEsol, and a hydrogen-like model with a calculated band mass of 0.18 free-electron masses binds it by under 0.01 eV.", "At a charge of −2, it has 6 Ge at 2.60 to 2.85 Å, where Te had 6 Ge at 2.81 to 3.23 Å.", "At a charge of 0 it or the atoms near it can rearrange, but the best such structure that was found misses being stable by 0.32 eV where it comes nearest: it has 5 Ge at 2.64 to 2.85 Å, where Te had 6 Ge at 2.81 to 3.23 Å, and lies 0.6 Å off the site.", "No run was made at a positive charge, since the search stops where PBEsol shows no level of the defect's own for more holes, so such a state isn't ruled out.", "With the Fermi level less than 0.03 eV below the conduction-band bottom its energy is below zero, so it would form until it had pushed the Fermi level back.", "The remaining notes are on the crystal's structure and ground state.", "The crystal lies 24 meV per atom above another structure of this formula, one from Alexandria in space group R-3m, whose strongest bonds, judged by their lengths, form layers."]}, "run_times": {"this_property": ["Our DFT code, r²SCAN single point, 2 runs (2 atoms): 4 s (9×9×9 k-mesh) and 7 s (196 k-points) on 4 vCPUs (Intel Xeon).", "Our DFT code, r²SCAN single point with band energies, 4 runs (2 atoms): from 4 s (432 k-points, bands at 45 k-points) to 12 s (432 k-points, bands at 249 k-points) on 4 vCPUs, summing to 24 s.", "Our DFT code, HSE06 single point with band energies (2 atoms, 7×7×7 k-mesh, bands at 8 k-points): 24 s on 16 vCPUs (AMD EPYC).", "Our DFT code, r²SCAN DFPT Γ-point phonons, permittivity and Born charges with their ground state (2 atoms, 9×9×9 k-mesh, 18×18×18 k-mesh for the density and further k-points of its own for the field's response): 2.0 min on 4 vCPUs (AMD EPYC).", "pydefect, finite-size charge corrections, 8 runs: 2 s each on 4 vCPUs (Intel Xeon), summing to 16 s.", "Its runs, timed or not, include those on the perfect crystal, and any on an element, but not those behind its hull of competing phases."]}}